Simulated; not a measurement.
{"formula": "Sc3In3ZrSe8", "space_group": "R-3m", "property": "point defect", "of": {"defect": "In on Sc's site"}, "method": {"name": "HSE06 supercell at one k-point, with the atoms held where r²SCAN+rVV10 left them after a search in PBEsol, and corrected for its size", "program": "VASP 6.6.1, with our DFT code for the band gap and the permittivities, our DFT code for the step to the valence-band top, and pydefect 0.10.1 for the correction", "known_error": "This sort of defect wasn't checked systematically, but donors' levels deeper than 0.1 eV were 0.3 eV from measured ones on average, and anion vacancies' 0.5 eV; those tests had no host whose gap r²SCAN closes. Any check of this hybrid's levels against measurement, here or in the notes, used r²SCAN's step from the supercell's highest filled level to the valence-band top. None was repeated with the hybrid's own step, which is used here. That step is calculated in our DFT code, and is taken to be the same in VASP."}, "notes": ["Charges from +2 to −2 were calculated, in a supercell of 60 atoms whose images lie 11.7 Å apart. There, at one mean-value k-point, away from Γ, VASP relaxed 15 defect structures with PBEsol, and then, with r²SCAN+rVV10, the best at each charge that the defect held. A relaxation stops, often at its first step in the second functional, once it is predicted to gain under 4 meV more in the first or 8 meV in the second, and that gain is counted. One that runs out of steps may have up to 50 meV left. The size correction (after Kumagai and Oba) uses a static permittivity of 26 to 39 by axis, from our DFT code's perturbation theory with r²SCAN. That functional gives this crystal next to no gap, so the permittivity is a rough one, from a coarse k-mesh that avoids the points of high symmetry, and with the response to a field in HSE06.", "An electron that might trap itself beside it wasn't sought. Only the nearest neighbours are listed, so longer bonds may be left out."], "caution": "The crystal's structure or ground state is in some doubt; see the notes after the results.", "structure": {"cell": {"a": 7.719, "c": 22.773}, "sites": [["Sc", "9d", 0.5, 0, 0.5], ["In", "9e", 0.5, 0, 0], ["Zr", "3b", 0, 0, 0.5], ["Se", "6c", 0, 0, 0.2335], ["Se", "18h", 0.1662, 0.8338, 0.568]], "relaxed_in": "r²SCAN+rVV10", "starting_structure": "a calculated one from the Alexandria database"}, "values": {"host_band_gap_eV": 0.29, "stable_charges": [0, -1], "transition_levels": [{"charges": "0/-1", "above_valence_band_eV": 0.12, "below_conduction_band_eV": 0.17}]}, "ground_state": {"method": "r²SCAN+rVV10", "program": "our DFT code", "energy_above_hull_meV_per_atom": 26, "magnetic_order": "none"}, "notes_on_the_results": {"notes": ["VASP then ran HSE06 on three of the defect's structures and on the perfect cell, with the atoms held. Those are the states that were stable in r²SCAN or might become so, and the hybrid hasn't tested any other charge. The valence-band top is the perfect cell's highest level, moved by HSE06's own step from its k-point to the true top, and the gap of 0.3 eV is HSE06's by our DFT code. The step from the perfect cell's highest filled level to the valence-band top is 0.70 eV, by two HSE06 runs in our DFT code on r²SCAN+rVV10's structures: the perfect supercell at its one k-point, and the crystal's own cell on a k-mesh. Having only one k-point shifts that level, usually downwards through the exact exchange, and counting the step from it cancels that error.", "As the Fermi level rises through the gap, the defect's charge goes from 0 to −1. (0/−1) lies 0.12 eV above the valence-band top and 0.17 eV below the conduction-band bottom. No positive state was found to be stable in the gap.", "At a charge of 0, it has 6 Se at 2.71 to 2.78 Å, where Sc had 6 Se at 2.71 Å. At a charge of −1, with one unpaired electron and 66% of the atoms' spin on one In and two Zr, it has 6 Se at 2.78 Å, where Sc had 6 Se at 2.71 Å.", "The remaining notes are on the crystal's structure and ground state.", "The ground state's bands, in r²SCAN+rVV10, touch or overlap only slightly, and that functional can close a real gap."]}, "run_times": {"this_property": ["Our DFT code, r²SCAN single point, 2 runs (15 atoms): 10 s (25 k-points) and 17 s (100 k-points) on 4 vCPUs (AMD EPYC).", "Our DFT code, r²SCAN single point (15 atoms, 245 k-points): 9 s on 16 vCPUs (AMD EPYC).", "Our DFT code, r²SCAN single point with band energies, 2 runs (15 atoms, 4×4×4 k-mesh): 11 s (bands at 51 k-points) and 30 s (bands at 249 k-points) on 16 vCPUs (AMD EPYC).", "Our DFT code, r²SCAN single point with band energies, 2 runs (15 atoms, 4×4×4 k-mesh): 16 s (bands at 7 k-points) and 23 s (bands at 17 k-points) on 4 vCPUs (AMD EPYC).", "Our DFT code, HSE06 single point with band energies, 2 runs (15 atoms, 50 k-points): 2.0 min (bands at 1 k-point) and 4.1 min (bands at 3 k-points) on 16 vCPUs.", "Our DFT code, r²SCAN single point with band energies (15 atoms, 4×4×4 k-mesh, bands at 4 k-points): 20 s on 4 vCPUs (Intel Xeon).", "Our DFT code, r²SCAN DFPT permittivity and Born charges with their ground state (15 atoms, 25 k-points): 6.4 min on 16 vCPUs (Intel Xeon).", "Our DFT code, HSE06 DFPT permittivity and Born charges with their ground state (15 atoms, 25 k-points): 63 min on 32 vCPUs (Intel Xeon).", "Our DFT code, r²SCAN DFPT Γ-point phonons with their ground state (15 atoms, 25 k-points): 32 min on 16 vCPUs (Intel Xeon).", "pydefect, finite-size charge corrections, 16 runs: 2 to 4 s each on 4 vCPUs, summing to 43 s.", "Our DFT code, HSE06 single point of the perfect supercell for the step to the valence-band top (60 atoms, 1 k-point): 61 s on 16 vCPUs (Intel Xeon).", "Our DFT code, HSE06 single point with band edges for the step to the valence-band top (15 atoms, 64 k-points): 62 s on 16 vCPUs (Intel Xeon).", "Its runs, timed or not, include those on the perfect crystal, and the semilocal search for the defect's structures."]}}